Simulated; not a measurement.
{"molecule": "ScF", "what": "The cross section and rate for the ionisation of scandium monofluoride by electrons, with its polarisability, in the gas", "formula": "FSc", "about": "Each species is calculated as one molecule in vacuum, in its lowest form found. Molecules are chosen to fill series, and some have never been made.", "series": ["The ions of MF, in the gas", "The ions of ScX, in the gas", "The ions of ScFₙ, in the gas"], "method": {"structure": "The lowest form found of the neutral, a singlet, from starts that the learned potential OrbMol-v2 proposed. It was relaxed in ωB97X-D3(BJ), in PySCF.", "cross_section": "The binary-encounter-Bethe (BEB) model of Kim and Rudd (Phys. Rev. A 50, 3954), a formula with no fitted constant, on the binding and kinetic energies of Hartree–Fock orbitals from PySCF 2.15.1. Those are in def2-TZVP. The level with the largest share (98%) of the orbital that ωB97X-D3(BJ)'s ion lacks is moved to ωB97M-V's vertical ionisation energy, as is any that lies above that, and the others keep Hartree–Fock's energies, which are often too deep. The rates depend strongly on those levels, so they're rougher than the peak. It's the total over all the ions that a collision gives, but leaves out excitation followed by autoionisation. Orbitals of like energies are listed together. Atoms beyond Ne have that basis uncontracted, and SBKJC core potentials, after Huo and Kim (Chem. Phys. Lett. 319, 576). Ionisation from those cores is left out.", "on_G₀W₀'s_levels": "The same sum, on ωB97X-D3(BJ)'s orbitals in that basis, with their binding energies from PySCF's G₀W₀ (density-fitted, by analytic continuation), and with no level moved. Each estimates a band of the photoelectron spectrum, without spin–orbit coupling, though beyond about 20 eV a real band often breaks up into satellites. Levels that DFT puts deeper than 40 eV only keep DFT's energies, and are marked so. A level's make-up is Löwdin's, in the free atoms' orbitals. Each spin has levels of its own, which only roughly stand for the ion's multiplets.", "dipole_and_polarisability": "ωB97M-V without its VV10 term, in PySCF, with all electrons in x2c-TZVPPall and diffuse functions. The polarisability is the electronic part alone, from the dipole in small static fields."}, "checks_against_measurements": ["On 1 measured peak cross section of a transition metal's compound, BEB on Hartree–Fock's levels is off by 0.30 Å² (2.0%), but that is too few to judge. BEB on G₀W₀'s levels is off by 9.7%.", "The rates, and the cross sections away from the peak, aren't checked.", "On 23 measured first photoelectron bands of transition metals' compounds (mostly closed shells), G₀W₀ is off by a mean of 0.25 eV (2.6%) and at most 0.7 eV, which passes the limit of 5% that was set beforehand. Their deeper levels aren't checked.", "On 16 measured polarisabilities (of hydrides, halides, three metallocenes and OsO4), ωB97M-V is off by a mean of 0.31 Å³ (3.6%), which passes the limit of 6% that was set beforehand, as do its trends. It had no case like this one, so this counts as unchecked."], "doubts": ["Some of these results are doubtful; see the notes after them."], "vertical_ionisation_energy_eV": {"ωB97M-V": 6.46, "PBE0-D3(BJ)": 6.43, "r²SCAN-D4": 6.46, "B2GP-PLYP-D3(BJ)": 6.56, "CCSD(T)": 6.77}, "Hartree–Fock_orbitals_[binding_eV,kinetic_eV,electrons]": [[6.7, 18.8, 2, "moved to the ionisation energy"], [16.4, 79.8, 4], [16.9, 85.4, 2], [40.1, 104.0, 2], [45.3, 57.5, 4], [46.3, 60.6, 2], [73.2, 32.7, 2], [713.9, 1013.4, 2]], "BEB_cross_section_Å²": {"8 eV": 0.815, "10 eV": 1.77, "12 eV": 2.52, "15 eV": 3.3, "20 eV": 4.28, "30 eV": 5.36, "50 eV": 5.87, "70 eV": 5.85, "100 eV": 5.54, "200 eV": 4.37, "500 eV": 2.62, "1000 eV": 1.61}, "its_peak": {"eV": 58, "Å²": 5.9}, "BEB_rate_coefficient_for_Maxwellian_electrons_m³_per_s": {"kT = 2 eV": {"value": 1.8e-15, "with_the_methods'_highest_and_lowest_ionisation_energies": [1.5e-15, 1.9e-15]}, "kT = 3 eV": {"value": 7.1e-15, "with_the_methods'_highest_and_lowest_ionisation_energies": [5.9e-15, 7.2e-15]}, "kT = 5 eV": {"value": 2.4e-14, "with_the_methods'_highest_and_lowest_ionisation_energies": [2.1e-14, 2.4e-14]}, "kT = 10 eV": {"value": 7e-14, "with_the_methods'_highest_and_lowest_ionisation_energies": [6.3e-14, 7e-14]}}, "on_G₀W₀'s_levels": {"G₀W₀_levels_[binding_eV,kinetic_eV,electrons,make-up]": [[6.7, 26.3, 2, "71% Sc 4s, 22% Sc 3d"], [14.2, 80.9, 4, "93% F 2p"], [14.6, 87.3, 2, "91% F 2p"], [34.4, 107.6, 2, "84% F 2s"], [39.9, 56.9, 4, "100% Sc 3p"], [40.0, 57.9, 2, "89% Sc 3p", "DFT's"], [62.6, 32.3, 2, "99% Sc 3s", "DFT's"], [672.6, 1012.9, 2, "100% F 1s", "DFT's"]], "BEB_cross_section_Å²": {"8 eV": 0.535, "10 eV": 1.29, "12 eV": 1.91, "15 eV": 2.63, "20 eV": 3.78, "30 eV": 5.01, "50 eV": 5.83, "70 eV": 5.99, "100 eV": 5.8, "200 eV": 4.69, "500 eV": 2.85, "1000 eV": 1.76}, "its_peak": {"eV": 70, "Å²": 5.99}, "BEB_rate_coefficient_for_Maxwellian_electrons_m³_per_s": {"kT = 2 eV": 1.3e-15, "kT = 3 eV": 5.4e-15, "kT = 5 eV": 1.9e-14, "kT = 10 eV": 6.2e-14}, "agreement": "Its first level, at 6.66 eV, is 3% above ωB97M-V's vertical ionisation energy. Its peak is 1% above that on Hartree–Fock's levels, and its rate at kT = 3 eV is 24% below theirs."}, "in_ωB97M-V": {"dipole_moment_D": 2.47, "mean_polarisability_Å³": 13.6}, "atoms_in_ωB97X-D3(BJ)_Å": "Sc 0.000 0.000 0.000; F 0.003 0.653 1.692", "notes_on_the_results": {"doubts": ["In ωB97M-V, ScF is a mixture of spins (⟨S²⟩ is 0.35, against 0.00 for a pure singlet), and no energy is corrected for that.", "The lowest state of ScF⁺ at the neutral's structure differs from the neutral's by more than one electron's orbital, so a spectrum's first strong band may be another's."]}, "run_times": ["ωB97X-D3(BJ) relaxations of a neutral species, with its vibrations, and its single points in four functionals and with spin–orbit coupling, and its ions at that structure, its Hartree–Fock orbitals and its dipole in small fields, in PySCF (2 atoms): 189 s on 4 vCPUs (AMD EPYC).", "ωB97X-D3(BJ) single points of a neutral and its cation, with the neutral's Hartree–Fock orbitals and G0W0 levels, in PySCF (2 atoms): 22 s on 4 vCPUs (AMD EPYC)."]}